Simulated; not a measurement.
{"material": "amorphous Hf₆₉Al₂₆Si₅ oxynitride with 30% N", "family": "amorphous high-κ oxides", "design": {"base": "Hf", "second": "Si", "second_percent": 5, "third": "Al", "third_percent": 26, "fourth": null, "fourth_percent": 0, "nitrogen": 30}, "nominal_atomic_percent": {"Al": 9.9, "Hf": 26.27, "N": 18.58, "O": 43.34, "Si": 1.9}, "method": "One cell of this glass, which learned potentials quenched from the melt and DFT then relaxed. One cell's values scatter about the glass's. Springs kept the hot anions from pairing. So fast a quench leaves more disorder than a real glass has, and the composition may really crystallise or unmix. VASP then calculated the cells in r²SCAN+rVV10 at one k-point, without spin. A cell counts as relaxed if no force is over 0.15 eV/Å. A learned potential proposes how the ions follow a strain or a field, and directions in which it slides are pinned. That can leave one cell's modulus a fifth too high. The moduli are Voigt's averages, an upper bound. Neighbours are counted within 1.32 times the cation's usual distance to its three nearest anions, and their means are over the cations. The mean bond length averages each kind of bond's median. The formation energy is from the elements' crystals and molecules, whose runs had their own cutoff and k-meshes, with no correction. The electrons' responses are plain r²SCAN's. The spectrum is of independent electrons on a finer mesh, with the empty bands raised by HSE06's shift. Tauc's line is fitted where α is 30,000 to 200,000 per cm, and no gap is given where it ends well below the cells' lowest transitions. The index is at 633 nm, from ε∞ in a finite field, with that spectrum's dispersion.", "check_against_measurements": {"summary": "Against measurements on dense films and bulk glasses of oxides and oxynitrides, this method's mean error, and its root-mean-square error in a change, were: density 1% low and 5% (45 cases); Young's modulus 18% low and 21% (29 cases); index 1% high and 3% (34 cases); dielectric constant κ 3% low and 37% (76 cases); Tauc gap 13% low and 23% (31 cases, and 1 with no value). Over amorphous materials of all sorts, they were 1% high and 2% for 50 bond lengths, and 1% high and 13% for 53 coordination numbers. No formation energy or thermal conductivity was compared.", "properties": {"density": {"bar": "met", "least_change_taken_as_resolved": "12%"}, "Young's modulus": {"bar": "missed, with an error in a change of 21% (23% among films), against a bar of 11% and 64% for predicting no change", "least_change_taken_as_resolved": "26%"}, "refractive index": {"bar": "missed, with an error in a change of 4.1% among films, against a bar of 3.5% and 19% for predicting no change", "least_change_taken_as_resolved": "7%"}, "dielectric constant κ": {"bar": "missed, with an error in a change of 37% (45% among films), against a bar of 15% and 90% for predicting no change", "least_change_taken_as_resolved": "57%"}, "Tauc gap": {"bar": "missed, with an error in a change of 23%, against a bar of 9% and 39% for predicting no change", "least_change_taken_as_resolved": "26%"}, "mean bond length": {"bar": "missed, with an error in a change of 2.7% among films, against a bar of 2% and 22% for predicting no change", "least_change_taken_as_resolved": "4%"}, "mean coordination number": {"bar": "missed, with an error in a change of 13% (15% among films), against a bar of 10% and 69% for predicting no change", "least_change_taken_as_resolved": "17%"}}}, "atoms_in_the_cell": {"Al": 10, "Hf": 25, "N": 18, "O": 42, "Si": 2}, "density_g_per_cm3": 8.171, "youngs_modulus_gpa": 138.859, "mean_coordination": 5.541, "mean_bond_length_angstrom": 2.055, "formation_energy_ev_per_atom": -2.928, "bulk_modulus_gpa": 131.383, "shear_modulus_gpa": 52.445, "failures": [], "structure_from_the_learned_potential": {"cubic_cell_side_angstrom": 10.523, "positions_angstrom": {"Al": [[1.268, 0.95, 2.644], [10.243, 1.177, 5.057], [2.126, 2.913, 4.618], [6.388, 9.344, 1.322], [4.113, 9.876, 2.682], [6.363, 4.891, 6.116], [0.507, 2.932, 7.849], [7.496, 1.958, 6.181], [3.387, 5.083, 6.033], [3.659, 5.206, 9.194]], "Hf": [[0.314, 8.696, 5.17], [0.47, 8.973, 9.881], [9.5, 4.652, 5.985], [0.929, 6.518, 7.658], [3.07, 3.791, 1.491], [4.348, 6.87, 3.13], [9.019, 9.618, 7.4], [3.951, 8.171, 6.006], [5.61, 2.336, 10.156], [3.503, 8.5, 9.953], [1.247, 5.931, 4.195], [2.131, 0.031, 7.181], [4.3, 2.471, 7.207], [10.276, 9.024, 2.26], [4.686, 1.665, 4.252], [7.298, 8.641, 4.174], [5.829, 10.176, 7.286], [1.291, 6.426, 0.921], [10.143, 3.721, 2.101], [1.686, 1.476, 10.149], [8.753, 1.333, 10.318], [6.221, 7.278, 8.787], [7.519, 1.1, 2.863], [9.038, 4.294, 9.484], [8.286, 6.642, 0.852]], "N": [[0.257, 10.328, 3.766], [0.731, 7.605, 3.289], [4.79, 3.982, 5.998], [9.963, 5.094, 0.591], [10.385, 4.742, 7.936], [3.282, 6.457, 4.896], [9.801, 4.721, 3.908], [5.741, 1.461, 6.014], [0.237, 0.056, 6.498], [2.141, 10.132, 9.22], [4.611, 8.645, 8.206], [8.829, 8.829, 5.474], [7.742, 4.813, 2.187], [9.965, 7.728, 0.633], [10.372, 2.402, 9.513], [5.764, 0.091, 3.278], [7.54, 2.853, 9.75], [0.11, 6.516, 5.807]], "O": [[5.465, 5.254, 3.451], [9.373, 10.162, 9.438], [8.443, 1.449, 4.693], [8.177, 9.665, 2.475], [7.241, 8.832, 8.009], [1.784, 7.229, 9.474], [3.517, 2.131, 0.286], [6.808, 0.637, 0.739], [2.361, 4.753, 10.331], [5.949, 6.209, 7.166], [3.713, 8.684, 3.884], [1.343, 2.469, 1.484], [7.816, 0.738, 7.395], [10.223, 2.688, 6.261], [8.476, 7.153, 3.041], [3.896, 10.191, 6.256], [10.234, 8.081, 8.17], [0.702, 2.251, 3.872], [1.92, 8.457, 0.976], [2.141, 2.134, 8.072], [1.823, 4.306, 5.564], [7.685, 3.703, 6.562], [1.396, 4.791, 2.415], [7.745, 5.888, 9.541], [5.91, 8.703, 5.609], [3.023, 0.677, 2.959], [6.991, 8.108, 0.185], [4.552, 9.395, 0.987], [5.241, 3.82, 1.201], [6.018, 7.964, 2.631], [4.537, 6.599, 9.851], [4.642, 3.724, 8.888], [0.55, 0.124, 1.001], [7.657, 5.67, 5.053], [2.968, 1.802, 5.667], [2.887, 5.653, 7.643], [5.137, 1.101, 8.625], [3.424, 3.202, 3.443], [1.967, 8.474, 6.588], [9.02, 1.996, 1.743], [3.266, 6.108, 1.73], [6.283, 2.752, 3.303]], "Si": [[8.377, 5.606, 3.572], [6.192, 4.202, 2.491]]}}, "structure_relaxed_by_dft": {"cubic_cell_side_angstrom": 10.51, "positions_angstrom": {"Al": [[1.246, 0.949, 2.628], [10.225, 1.167, 5.044], [2.111, 2.877, 4.625], [6.378, 9.338, 1.33], [4.101, 9.875, 2.714], [6.332, 4.917, 6.07], [0.504, 2.927, 7.833], [7.51, 1.981, 6.192], [3.393, 5.051, 6.029], [3.659, 5.192, 9.199]], "Hf": [[0.35, 8.664, 5.165], [0.454, 8.962, 9.842], [9.51, 4.653, 5.97], [0.964, 6.514, 7.643], [3.054, 3.773, 1.502], [4.349, 6.878, 3.124], [9.008, 9.604, 7.385], [3.999, 8.114, 6.046], [5.606, 2.32, 10.177], [3.485, 8.499, 9.961], [1.29, 5.899, 4.164], [2.161, 0.03, 7.156], [4.297, 2.468, 7.233], [10.294, 8.998, 2.242], [4.686, 1.676, 4.284], [7.303, 8.618, 4.166], [5.847, 10.17, 7.272], [1.25, 6.404, 0.915], [10.11, 3.704, 2.101], [1.684, 1.472, 10.134], [8.734, 1.327, 10.306], [6.199, 7.262, 8.761], [7.514, 1.097, 2.881], [9.02, 4.294, 9.448], [8.238, 6.652, 0.832]], "N": [[0.245, 10.305, 3.748], [0.769, 7.576, 3.27], [4.791, 3.927, 5.963], [9.917, 5.092, 0.587], [10.398, 4.747, 7.909], [3.297, 6.437, 4.903], [9.787, 4.722, 3.899], [5.759, 1.463, 6.022], [0.259, 0.043, 6.473], [2.141, 10.121, 9.205], [4.62, 8.652, 8.223], [8.842, 8.812, 5.442], [7.714, 4.827, 2.189], [9.933, 7.713, 0.607], [10.337, 2.4, 9.49], [5.754, 0.098, 3.297], [7.53, 2.865, 9.753], [0.158, 6.513, 5.782]], "O": [[5.446, 5.25, 3.49], [9.346, 10.138, 9.415], [8.429, 1.447, 4.701], [8.149, 9.661, 2.445], [7.249, 8.78, 7.953], [1.791, 7.222, 9.473], [3.509, 2.12, 0.296], [6.766, 0.659, 0.734], [2.358, 4.737, 10.328], [5.823, 6.248, 7.085], [3.722, 8.667, 3.905], [1.319, 2.459, 1.478], [7.827, 0.749, 7.398], [10.195, 2.678, 6.256], [8.505, 7.164, 3.009], [3.937, 10.167, 6.253], [10.246, 8.078, 8.111], [0.682, 2.249, 3.862], [1.874, 8.463, 0.979], [2.135, 2.135, 8.08], [1.822, 4.281, 5.567], [7.666, 3.74, 6.545], [1.366, 4.764, 2.385], [7.712, 5.885, 9.494], [5.926, 8.69, 5.602], [2.999, 0.682, 2.969], [6.958, 8.121, 0.153], [4.533, 9.372, 1.024], [5.219, 3.824, 1.226], [6.035, 7.931, 2.607], [4.526, 6.592, 9.848], [4.648, 3.725, 8.895], [0.539, 0.133, 0.973], [7.645, 5.726, 5.042], [2.955, 1.775, 5.688], [2.909, 5.641, 7.637], [5.148, 1.105, 8.626], [3.398, 3.199, 3.452], [2.003, 8.46, 6.595], [9.006, 1.977, 1.751], [3.22, 6.113, 1.765], [6.279, 2.751, 3.311]], "Si": [[8.372, 5.623, 3.561], [6.178, 4.209, 2.512]]}}, "run_times": ["melt and quench on the learned potential PET-MAD-S 1.6 (with VASP's single points, to correct its pressure), 6 runs (97 to 100 atoms): 4,924 to 9,415 s each on 4 vCPUs (AMD EPYC, Intel Xeon).", "r²SCAN+rVV10 relaxation in VASP, 6 runs (97 to 100 atoms): 267 to 499 s each on 16 vCPUs (AMD EPYC, Intel Xeon).", "r²SCAN response to a field in VASP, 4 runs (97 to 100 atoms): 1,300 to 1,795 s each on 16 vCPUs (AMD EPYC).", "r²SCAN+rVV10 force constants in VASP, 4 runs (97 to 100 atoms): 434 to 834 s each on 16 vCPUs (AMD EPYC, Intel Xeon).", "r²SCAN+rVV10 elastic constants in VASP, 6 runs (97 to 100 atoms): 619 to 1,281 s each on 16 vCPUs (AMD EPYC, Intel Xeon).", "HSE06 levels in VASP, 4 runs (97 to 100 atoms): 192 to 241 s each on 16 vCPUs (AMD EPYC, Intel Xeon).", "r²SCAN optical spectrum in VASP, 4 runs (97 to 100 atoms): 387 to 622 s each on 16 vCPUs (AMD EPYC, Intel Xeon)."]}